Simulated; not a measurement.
{"formula": "BaMg4In2", "space_group": "P4_2/mnm", "property": "relaxed structure and formation energy", "method": {"name": "r²SCAN", "program": "dft", "known_error": "On alloys and other crystals with few anions or none in our tests, it missed measured formation enthalpies by 0.05 eV per atom and volumes by 1.5% on average. Its competing phases and elements may have used any of our builds. Put on one zero, their energies agreed within 0.13 meV per atom in nine of ten, but about one magnetic run in fifty ended in another state."}, "notes": ["A learned potential took the relaxation's first steps, and DFT finished it. No distortion of lower symmetry was looked for, except any that an order of spins or orbitals brings, so the crystal may be unstable against one.", "The hull is built from a list of measured and predicted phases of these elements, in the same method. Most of those were relaxed by a learned potential and then loosely by DFT, which in a few left the potential's cell as it was.", "The states at the Fermi level are averaged over about 0.1 eV.", "The formation energy is relative to bcc Ba, hcp Mg and tetragonal In."], "caution": "Some of these results are doubtful; see the notes after them.", "structure": {"cell": {"a": 8.968, "c": 4.807}, "sites": [["Ba", "2a", 0, 0, 0], ["Mg", "8i", 0.1555, 0.5904, 0], ["In", "4f", 0.2827, 0.2827, 0]], "relaxed_in": "r²SCAN", "before_relaxation": {"source": "a calculated one from the Alexandria database", "space_group": "P4_2/mnm", "cell": {"a": 9.042, "c": 4.814}, "sites": [["Ba", "2a", 0, 0, 0], ["Mg", "8i", 0.1542, 0.5898, 0], ["In", "4f", 0.2817, 0.2817, 0]]}}, "values": {"formation_energy_eV_per_atom": -0.264, "energy_above_hull_meV_per_atom": 37, "cohesive_energy_eV_per_atom": 2.22, "band_gap_eV": 0.0, "states_at_fermi_level_per_eV_per_atom": 0.61, "unenhanced_sommerfeld_coefficient_mJ_per_K2_per_mol_of_atoms": 1.43, "density_g_per_cm3": 3.99, "volume_Å3_per_atom": 27.61, "magnetic_order": "none", "dimensions_of_bonding": 3, "is_polar": false, "nearest_neighbours_Å": {"Mg–In": 2.99, "Ba–In": 3.59}, "neighbours": {"Ba": "6 In (2 at 3.59 and 4 at 3.66 Å) and 12 Mg (4 at 3.93 and 8 at 4.00 Å)", "Mg": "3 In (1 at 2.99 and 2 at 3.01 Å), 6 Mg (1 at 3.22, 1 at 3.23 and 4 at 3.31 Å) and 3 Ba (1 at 3.93 and 2 at 4.00 Å)", "In": "6 Mg (2 at 2.99 and 4 at 3.01 Å) and 3 Ba (1 at 3.59 and 2 at 3.66 Å)"}, "lowest_mixture_of_other_formulas": [{"formula": "BaMg2In2", "space_group": "I4/mmm", "share_of_atoms": 0.714, "formation_energy_eV_per_atom": -0.421, "structure_is_from": "the Materials Project"}, {"formula": "Mg", "share_of_atoms": 0.286}], "energy_above_that_mixture_meV_per_atom": 37}, "notes_on_the_results": {"notes": ["In a separate calculation of its elastic constants at 0 K, a strain lowered the structure's energy, so it came out mechanically unstable. These values are for it undistorted.", "Another structure of this formula, one from Alexandria in space group R-3m, lies 18 meV per atom below the crystal. That structure has a formation energy of −0.282 eV per atom and 28.2 Å³ per atom, and is listed with 7 atoms in its primitive cell. On its own mesh of k-points, that structure's gap is zero in r²SCAN.", "No lower state came from starting with parallel or opposed spins."]}, "run_times": {"relaxation_and_ground_state": ["The learned potential PET-MAD, first guess at the structure, which DFT may not use (14 atoms): 12 s on 4 vCPUs (AMD EPYC).", "r²SCAN single point, 9 runs (14 atoms): from 6 s (80 k-points, light settings) to 35 s (80 k-points, spin-polarised, light settings) on 4 vCPUs, summing to 2.3 min.", "r²SCAN single point, 3 runs (28 atoms, spin-polarised, light settings): from 12 s (45 k-points) to 20 s (54 k-points) on 16 vCPUs (AMD EPYC), summing to 49 s.", "r²SCAN relaxation, 2 runs (14 atoms): 7 s (250 k-points, 3 steps) and 8 s (90 k-points, 4 steps) on 16 vCPUs (AMD EPYC).", "r²SCAN single point with band energies (14 atoms, 108 k-points, bands at 74 k-points): 11 s on 16 vCPUs (AMD EPYC).", "Together these used 30 vCPU-minutes."]}}